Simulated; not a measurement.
{"formula": "V3Ir", "space_group": "Pm-3n", "property": "relaxed structure and ground state", "method": {"name": "optB88-vdW", "program": "VASP 6.6.1", "in_general": "The crystal is relaxed with density functional theory in VASP, a plane-wave PAW code, using optB88-vdW, a nonlocal van der Waals functional, with spin. DFT starts from a learned potential's guess (PET-MAD or PET-OMat) where that lies near the starting structure, and from the starting structure too where the guess goes far. A few collinear magnetic orders are tried wherever a moment survives, and the relaxation keeps the starting symmetry unless such an order lowers it. All this is at 0 K, for perfectly ordered crystals, without zero-point energy, spin–orbit coupling or a Hubbard U. VASP gives the energies, forces and stresses, and our own optimiser moves the atoms and the cell, with the stress corrected for the finite cutoff."}, "structure": {"cell": {"a": 4.775}, "sites": [["V", "6c", 0.25, 0, 0.5], ["Ir", "2a", 0, 0, 0]], "relaxed_in": "optB88-vdW", "starting_structure": "a measured one from the Crystallography Open Database", "before_relaxation": {"space_group": "Pm-3n", "cell": {"a": 4.786}, "sites": [["V", "6c", 0.25, 0, 0.5], ["Ir", "2a", 0, 0, 0]]}}, "values": {"volume_Å3_per_atom": 13.6, "density_g_per_cm3": 10.53, "formation_energy_eV_per_atom": -0.508, "band_gap_eV": 0.0, "magnetic_order": "none"}, "measured": ["Measured at an unlisted temperature: a = 4.786 Å (Giessen et al., Journal of the Less-Common Metals 13, 62, 1967; COD 1523683). The relaxed volume is 0.7% smaller."], "notes_on_the_results": {"notes": ["Relaxed V₃Ir: space group Pm-3n, 8 atoms in the primitive cell, 13.60 Å³ per atom, 10.53 g/cm³", "Neighbours: V has 10 V (2 at 2.39 and 8 at 2.92 Å) and 4 Ir at 2.67 Å. Ir has 12 V at 2.67 Å [icosahedron].", "Formation energy: −0.508 eV per atom, from bcc V (space group Im-3m) and fcc Ir (space group Fm-3m).", "Magnetism: no moments. No lower state came from starting with parallel or opposed spins.", "Band gap (optB88-vdW): none, so it is a metal. The density of states at the Fermi level, averaged over about 0.1 eV, is 0.59 per eV per atom."]}, "run_times": {"this_calculation": ["VASP, optB88-vdW single point, 7 runs (8 atoms): from 36 s (256 k-points, light settings) to 2.1 min (256 k-points, spin-polarised, light settings) on 16 vCPUs, summing to 8.6 min.", "VASP, optB88-vdW single point, 3 runs (16 atoms, 128 k-points, spin-polarised, light settings): 3.0 to 4.4 min each on 32 vCPUs, summing to 11 min.", "The learned potential PET-OMat, finite-difference Hessian to precondition DFT's relaxation (8 atoms): 12 s on 4 vCPUs (AMD EPYC).", "VASP, optB88-vdW relaxation (8 atoms, 256 k-points, 3 steps): 1.7 min on 16 vCPUs (AMD EPYC).", "VASP, optB88-vdW single point with band energies (8 atoms, 500 k-points, bands at 72 k-points): 99 s on 16 vCPUs (Intel Xeon).", "Together these used 9.1 vCPU-hours."]}}